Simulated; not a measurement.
{"formula": "Y4Ga6Al7", "space_group": "Im-3m", "property": "relaxed structure and formation energy", "method": {"name": "r²SCAN", "program": "dft", "known_error": "On alloys and other crystals with few anions or none in our tests, it missed measured formation enthalpies by 0.05 eV per atom and volumes by 1.5% on average. Its competing phases and elements may have used any of our builds. Put on one zero, their energies agreed within 0.13 meV per atom in nine of ten, but about one magnetic run in fifty ended in another state."}, "notes": ["A learned potential took the relaxation's first steps, and DFT finished it. No distortion of lower symmetry was looked for, except any that an order of spins or orbitals brings, so the crystal may be unstable against one.", "The hull is built from a list of measured and predicted phases of these elements, in the same method. Most of those were relaxed by a learned potential and then loosely by DFT, which in a few left the potential's cell as it was.", "In our tests the cohesive energies of 22 transition metals missed by 0.4 eV per atom on average, and a compound carries its elements' errors in proportion.", "The states at the Fermi level are averaged over about 0.1 eV.", "A label such as Al1 counts that element's sites, in the structure's order.", "The formation energy is relative to hcp Y (ferromagnetic in r²SCAN, unlike the real metal; the moments lower that metal by about 40 meV per Y atom), α-Ga and fcc Al.", "Our list of phases has no other structure of this formula, so none was compared."], "values": {"formation_energy_eV_per_atom": -0.489, "energy_above_hull_meV_per_atom": 30, "cohesive_energy_eV_per_atom": 3.94, "band_gap_eV": 0.0, "states_at_fermi_level_per_eV_per_atom": 0.36, "unenhanced_sommerfeld_coefficient_mJ_per_K2_per_mol_of_atoms": 0.85, "density_g_per_cm3": 4.95, "volume_Å3_per_atom": 19.02, "magnetic_order": "none", "dimensions_of_bonding": 3, "is_polar": false, "nearest_neighbours_Å": {"Ga–Al": 2.68, "Y–Al": 3.06}, "neighbours": {"Y": "6 Al at 3.06 Å and 6 Ga at 3.10 Å [distorted cuboctahedron]", "Ga": "5 Al (1 at 2.68 and 4 at 2.72 Å) and 4 Y at 3.10 Å", "Al1": "6 Ga at 2.68 Å [octahedron]", "Al2": "4 Ga at 2.72 Å, 4 Al at 3.06 Å and 4 Y at 3.06 Å [cuboctahedron]"}, "shortest_distances_of_other_pairs_Å": {"Ga–Ga": 3.29}, "lowest_mixture_of_other_formulas": [{"formula": "YGa2", "space_group": "P6/mmm", "share_of_atoms": 0.529, "formation_energy_eV_per_atom": -0.773, "structure_is_from": "the Materials Project"}, {"formula": "YAl3", "space_group": "P6_3/mmc", "share_of_atoms": 0.235, "formation_energy_eV_per_atom": -0.468, "structure_is_from": "the Materials Project"}, {"formula": "Al", "share_of_atoms": 0.235}], "energy_above_that_mixture_meV_per_atom": 30}, "structure": {"cell": {"a": 8.647}, "sites": [["Y", "8c", 0.25, 0.25, 0.25], ["Ga", "12e", 0.31, 0, 0], ["Al", "2a", 0, 0, 0], ["Al", "12d", 0.25, 0, 0.5]], "relaxed_in": "r²SCAN", "before_relaxation": {"source": "a calculated one from the Alexandria database", "space_group": "Im-3m", "cell": {"a": 8.714}, "sites": [["Y", "8c", 0.25, 0.25, 0.25], ["Ga", "12e", 0.3086, 0, 0], ["Al", "2a", 0, 0, 0], ["Al", "12d", 0.25, 0, 0.5]]}}, "notes_on_the_results": {"notes": ["The relaxed crystal is itself among the listed phases, one from Alexandria.", "No moments survive from a start with parallel spins."]}, "run_times": {"relaxation_and_ground_state": ["The learned potential PET-MAD, first guess at the structure, which DFT may not use (17 atoms): 10 s on 4 vCPUs (AMD EPYC).", "r²SCAN single point, 4 runs (17 atoms): from 8 s (5×5×5 k-mesh, light settings) to 15 s (7×7×7 k-mesh) on 4 vCPUs (AMD EPYC), summing to 48 s.", "r²SCAN relaxation (17 atoms, 5×5×5 k-mesh, 4 steps): 8 s on 16 vCPUs (AMD EPYC).", "r²SCAN single point with band energies (17 atoms, 6×6×6 k-mesh, bands at 47 k-points): 8 s on 16 vCPUs (AMD EPYC).", "Together these used 8.1 vCPU-minutes."]}}